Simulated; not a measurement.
{"formula": "SnSeS", "space_group": "P3m1", "property": "electronic permittivity and Born charges", "method": {"name": "HSE06 perturbation theory, with the ions held, on the structure from r²SCAN+rVV10", "program": "dft", "known_error": "In our tests of HSE06 on 19 crystals without moments, the electronic permittivity was typically 2% from the measured one, and at worst 35% too low."}, "notes": ["The indices and the reflectance, at normal incidence, hold well below the gap and above the vibrations, and the polarisability is by Clausius and Mossotti's relation. A single permittivity is a mean over directions, and the single index and the reflectance follow from the mean electronic permittivity. The principal indices are listed lowest first, and the birefringence is their spread.", "Tensors have x along a and y in the plane of a and b, and a Born tensor is that of the atom at its site's listed position, with a row for each direction of the field.", "The structure's stability wasn't tested in HSE06.", "The values leave out spin–orbit coupling.", "The remaining notes are on the crystal's structure and ground state.", "The gap in r²SCAN+rVV10 is typically 20 to 30% too narrow, by our tests.", "With spin–orbit coupling a gap in r²SCAN+rVV10 is usually too narrow, so it needn't be nearer the real one than the gap without."], "caution": "Some of these results are doubtful; see the notes after them.", "structure": {"cell": {"a": 3.744, "c": 6.097}, "sites": [["Sn", "1a", 0, 0, 0], ["Se", "1b", "1/3", "2/3", 0.2611], ["S", "1c", "2/3", "1/3", 0.7624]], "relaxed_in": "r²SCAN+rVV10", "starting_structure": "a calculated one from the Materials Project"}, "values": {"electronic_permittivity": 7.52, "refractive_index": 2.74, "principal_refractive_indices": [2.388, 2.902, 2.902], "birefringence": 0.514, "reflectance_below_the_gap": 0.217, "electronic_polarisability_Å3_per_formula_unit": 12.1, "electronic_permittivity_tensor": [[8.42, 0, 0], [0, 8.42, 0], [0, 0, 5.7]], "born_charges_e": [{"site": "Sn", "mean": 4.02, "tensor": [[5.1, 0, 0], [0, 5.1, 0], [0, 0, 1.85]]}, {"site": "Se", "mean": -1.93, "tensor": [[-2.51, 0, 0], [0, -2.51, 0], [0, 0, -0.77]]}, {"site": "S", "mean": -2.09, "tensor": [[-2.59, 0, 0], [0, -2.59, 0], [0, 0, -1.09]]}]}, "ground_state": {"method": "r²SCAN+rVV10", "program": "dft", "energy_above_hull_meV_per_atom": 14, "magnetic_order": "none"}, "notes_on_the_results": {"notes": ["Where the gap without exact exchange is narrow or closed, as it is here, HSE06's electronic permittivity can be far off.", "The remaining notes are on the crystal's structure and ground state.", "Another structure of this formula, one from OQMD in space group Pmn2_1, lies 9 meV per atom below the crystal."]}, "run_times": {"this_property": ["HSE06 single point (3 atoms, 75 k-points): 6 s on 16 vCPUs (AMD EPYC).", "HSE06 DFPT permittivity and Born charges with their ground state (3 atoms, 75 k-points, 600-point k-mesh for the field's response in a reduced basis, 1,568-point k-mesh for the sum of the electric susceptibility, 32-point k-mesh for the exact exchange in that response): 5.7 min on 16 vCPUs (AMD EPYC).", "Together these used 93 vCPU-minutes."]}}